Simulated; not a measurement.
{"formula": "ZrSi", "space_group": "Cmcm", "property": "dilute substitutional solute", "of": {"solute": "Mn"}, "method": {"name": "r²SCAN supercell, relaxed in a fixed cell and corrected for its strain", "program": "dft", "known_error": "In pure non-magnetic metals, plain r²SCAN missed 22 measured heats of solution by 0.13 eV on average and up to 0.5, 32 changes of volume by 0.6 Å³ and up to 3.8, with transition metals' the worst, and 18 bindings with a vacancy by 0.07 eV and up to 0.2, and all three heats at saturation were 0.3 to 0.7 eV too high; no compound was checked."}, "notes": ["One atom of Mn took the place of one of Zr or Si in a supercell of 48 atoms that repeats every 9.9 Å, and the atoms were relaxed in the fixed cell. Each of two unlike sites was calculated."], "structure": {"cell": {"a": 3.768, "b": 9.945, "c": 3.761}, "sites": [["Zr", "4c", 0, 0.1451, 0.25], ["Si", "4c", 0, 0.4221, 0.25]], "relaxed_in": "r²SCAN", "starting_structure": "a measured one from the Crystallography Open Database"}, "values": {"replaces": "Zr", "heat_of_solution_from_its_element_eV": 0.45, "chemical_potential_of_the_replaced_atom_for_that_heat_from_its_element_eV": -1.95, "replaces_at_saturation": "Si", "heat_of_solution_at_saturation_eV": 0.92, "change_of_volume_Å3_per_solute_atom": -4.0, "solute_moment_μB": 3.8}, "ground_state": {"method": "r²SCAN", "program": "dft", "energy_above_hull_meV_per_atom": 0, "magnetic_order": "none"}, "notes_on_the_results": {"notes": ["Its heat of solution on Zr is 0.45 eV, counted from antiferromagnetic δ-Mn (space group Im-3m, lower in r²SCAN than its usual form). That is for the growth of the host that favours the solute most, with a chemical potential, counted from the element at 0 K, of −1.95 eV for Zr, in equilibrium with solid ZrSi₂ from the Materials Project. The heat would be 0.57 eV on Si, in the growth that favours each. So those differences needn't be site preferences. The Mn prefers the site of Zr to that of Si by 1.35 eV where the host is grown poorest in Zr, and the site of Si to that of Zr by 1.11 eV where it is poorest in Si. At saturation the heat on Si is 0.92 eV, with chemical potentials, counted from the elements at 0 K, of −0.34 eV for Mn and −1.24 eV for Si, in equilibrium with solid Zr₃Si₂ from the Materials Project and solid ZrMnSi from the Materials Project. The higher the heat at saturation, the less dissolves.", "With the Mn on Zr, relaxing moves the nearest atoms: 7 Si by 0.03 Å inwards on average. The Mn stays on the site, and as nearest neighbours has 7 Si at 2.70 to 2.91 Å. By the cell's stress and the host's bulk modulus, each atom of Mn would shrink the crystal by 4.0 Å³, or 22% of a mean atom's volume. The Mn has a moment of 3.81 μB. A real solute's may fluctuate or be screened, which this calculation can't show, and its size and heat depend on it. The cell has a net moment of 3.81 μB, along the solute's.", "On Si the Mn would change the volume by +5.0 Å³, has a moment of 3.26 μB, and has 2 Si at 2.40 Å and 7 Zr at 2.77 to 2.92 Å.", "No site between the atoms was calculated. Each cell was relaxed again after the Mn had been pushed 0.3 Å off its place, so that no symmetry could hold it. That gained no more than 0.02 eV. A lower form may still have been missed. Zero-point motion and the entropy of vibrations are left out."]}, "run_times": {"this_property": ["Choice of a supercell: 5 s on 16 vCPUs (AMD EPYC).", "r²SCAN single point (4 atoms, 2,304 k-points): 5 s on 16 vCPUs (AMD EPYC).", "r²SCAN single point, 2 runs (4 atoms, 2,304 k-points): 8 to 11 s each on 4 vCPUs (Intel Xeon 6975P-C).", "r²SCAN relaxation in a fixed cell, 8 runs (48 atoms, 3×3×3 k-mesh): from 25 s (4 steps) to 92 s (spin-polarised, 5 steps) on 16 vCPUs (AMD EPYC), summing to 6.6 min.", "r²SCAN single point, 4 runs (48 atoms, spin-polarised): from 35 s (3×3×3 k-mesh) to 2.7 min (192 k-points) on 16 vCPUs (AMD EPYC), summing to 5.7 min.", "Together these used 3.4 vCPU-hours.", "Its runs, timed or not, include those on the perfect crystal, but not any shared ones behind its elements' energies and its competing phases."]}}